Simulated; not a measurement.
{"formula": "CaMg3", "space_group": "P6_3/mmc", "property": "Bader charges", "method": {"name": "r²SCAN, with Bader's analysis of the density", "program": "our DFT code", "known_error": "In our tests on over 100 crystals, our DFT code's and VASP's mean charges of an element differed by 0.01 e in the median, and by about 0.3 e at most, in perchlorates, where our DFT code's match a calculation with all the electrons."}, "notes": ["A Bader charge is not an oxidation state: in a salt it's usually smaller, and in an alloy it also counts how the atoms share the space.", "Our own script averages the atoms' charges, and gives any maximum of the density on a bond between two like atoms of a non-metal or metalloid to those atoms.", "Electrons between the atoms, as in an electride, count as an atom's unless the density has a maximum there."], "caution": "The crystal's structure or ground state is in some doubt; see the notes after the results.", "structure": {"cell": {"a": 6.853, "c": 5.283}, "sites": [["Ca", "2c", "1/3", "2/3", 0.25], ["Mg", "6h", 0.8422, 0.6844, 0.25]], "relaxed_in": "r²SCAN", "starting_structure": "a calculated one from the Materials Project"}, "values": {"mean_charges_e": {"Ca": 1.22, "Mg": -0.41}, "mean_basin_volumes_Å3": {"Ca": 17.0, "Mg": 30.2}}, "ground_state": {"method": "r²SCAN", "program": "our DFT code", "energy_above_hull_meV_per_atom": 53, "magnetic_order": "none"}, "notes_on_the_results": {"notes": ["The remaining notes are on the crystal's structure and ground state.", "Another structure of this formula, one from the Materials Project in space group Fm-3m, lies 9 meV per atom below the crystal."]}, "run_times": {"this_property": ["Our DFT code, r²SCAN single point with Bader charges (8 atoms, 640 k-points): 20 s on 4 vCPUs (Intel Xeon)."]}}